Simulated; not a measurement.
{"formula": "ScHf2In3", "space_group": "P4/mmm", "property": "altermagnetism and spin splitting", "method": {"name": "r²SCAN", "program": "dft", "known_error": "Its classing of a given order agreed with a second analysis for all 137 antiferromagnets in our tests, so it is as sure as the calculated order and structure."}, "notes": ["These values belong to the calculated collinear order, which may well not be the real one, and another order would have others.", "The values leave out spin–orbit coupling.", "The remaining notes are on the crystal's structure and ground state.", "r²SCAN can give a metal moments that are too large, or that the real one lacks, and can choose the wrong order."], "caution": "The crystal's structure or ground state is in some doubt; see the notes after the results.", "values": {"is_altermagnet": false, "largest_spin_moment_within_a_sphere_μB": 0.45}, "structure": {"cell": {"a": 3.123, "c": 13.28}, "sites": [["Sc", "1a", 0, 0, 0], ["Hf", "2g", 0, 0, 0.3355], ["In", "1d", 0.5, 0.5, 0.5], ["In", "2h", 0.5, 0.5, 0.1683]], "relaxed_in": "r²SCAN", "starting_structure": "a calculated one from the Alexandria database"}, "ground_state": {"method": "r²SCAN", "program": "dft", "energy_above_hull_meV_per_atom": 1, "magnetic_order": "antiferromagnetic", "kind_of_order_is_decided_in_this_method": false}, "notes_on_the_results": {"notes": ["In the calculated order, spins are parallel out to 13.25 Å, and opposed in all of the Sc–Sc pairs at 13.28 Å and in all at 13.64 Å. The real crystal's pattern can be another.", "It isn't an altermagnet, since a translation takes one spin's atoms to the other's, which makes the two spins' bands the same at every k-point. None of the orders that were searched is one.", "The remaining notes are on the crystal's structure and ground state.", "The magnetic order is undecided, since the lowest states are too close to rank with confidence."]}}